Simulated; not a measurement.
{"formula": "PbNiPuO6", "space_group": "P-31c", "property": "altermagnetism and spin splitting", "method": {"name": "r²SCAN+U (U = 2.4 eV on Ni and 1 eV on Pu)", "program": "dft", "known_error": "Its classing of a given order agreed with a second analysis for all 137 antiferromagnets in our tests, so it is as sure as the calculated order and structure."}, "notes": ["The values leave out spin–orbit coupling.", "The remaining notes are on the crystal's structure and ground state.", "The moments on plutonium are the spins alone, without the orbital moment, which opposes the spin and is usually as large or larger. The real moments on plutonium, and their order, may be quite different, or they may vanish.", "In our tests on oxides, the gap in r²SCAN with a U missed measured ones by 0.5 eV on average, and was about as often too wide as too narrow.", "With spin–orbit coupling a gap in r²SCAN+U is usually too narrow, so it needn't be nearer the real one than the gap without.", "r²SCAN+U can choose the wrong magnetic order, or give one to a crystal that really has none."], "structure": {"cell": {"a": 5.251, "c": 9.501}, "sites": [["Pb", "2b", 0, 0, 0], ["Ni", "2c", "1/3", "2/3", 0.25], ["Pu", "2d", "2/3", "1/3", 0.25], ["O", "12i", -0.0014, 0.3445, 0.6313]], "relaxed_in": "r²SCAN+U (U = 2.4 eV on Ni and 1 eV on Pu)", "starting_structure": "a calculated one from the Alexandria database"}, "values": {"is_altermagnet": false, "largest_spin_moment_within_a_sphere_μB": 2.16}, "ground_state": {"method": "r²SCAN+U", "program": "dft", "energy_above_hull_meV_per_atom": 143, "magnetic_order": "antiferromagnetic"}, "notes_on_the_results": {"notes": ["In the calculated order, spins are opposed in all of the Ni–Pu pairs at 3.03 Å. The real crystal's pattern can be another.", "It isn't an altermagnet, since an inversion takes one spin's atoms to the other's, which makes the two spins' bands the same at every k-point. None of the orders that were searched is one."]}}